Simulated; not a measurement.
{"formula": "C7H16N2O4S", "space_group": "P-1", "property": "electric field gradients and quadrupole couplings", "method": {"name": "r²SCAN+rVV10", "program": "dft", "known_error": "In our tests on 74 crystals, 83 quadrupole couplings of various elements lay typically 10% from the measured ones, and within 25% four times in five, though small ones can be far off."}, "notes": ["The gradients are for atoms at rest. Vzz is the tensor's principal value of largest size. A coupling is the size of eQVzz/h, for the isotope's tabulated quadrupole moment Q (Stone, IAEA, INDC(NDS)-0833, 2021). A site's number counts its element's sites in the structure's order.", "Our tests had no ²H, and no ¹⁴N in a molecule. Where water or a CH₃, NH₃ or NH₄ group turns, a measured coupling is an average, and can be far smaller.", "The remaining notes are on the crystal's structure and ground state.", "In a crystal of molecules, the gap in r²SCAN+rVV10 was typically 35 to 45% narrower than by G₀W₀ in our tests."], "caution": "Some of these results are doubtful; see the notes after them.", "values": {"sites": {"C1": {"Vzz_1e21_V_per_m2": 3.97, "asymmetry": 0.25}, "C2": {"Vzz_1e21_V_per_m2": 2.17, "asymmetry": 0.48}, "C3": {"Vzz_1e21_V_per_m2": 3.91, "asymmetry": 0.11}, "C4": {"Vzz_1e21_V_per_m2": 3.33, "asymmetry": 0.39}, "C5": {"Vzz_1e21_V_per_m2": 3.75, "asymmetry": 0.27}, "C6": {"Vzz_1e21_V_per_m2": 2.16, "asymmetry": 0.58}, "C7": {"Vzz_1e21_V_per_m2": -2.24, "asymmetry": 0.93}, "H1": {"Vzz_1e21_V_per_m2": 2.68, "asymmetry": 0.06, "isotope": "2H", "quadrupole_coupling_size_MHz": 0.185, "highest_NQR_line_MHz": 0.142}, "H2": {"Vzz_1e21_V_per_m2": 2.1, "asymmetry": 0.01, "isotope": "2H", "quadrupole_coupling_size_MHz": 0.145, "highest_NQR_line_MHz": 0.109}, "H3": {"Vzz_1e21_V_per_m2": 2.57, "asymmetry": 0.05, "isotope": "2H", "quadrupole_coupling_size_MHz": 0.177, "highest_NQR_line_MHz": 0.135}, "H4": {"Vzz_1e21_V_per_m2": 2.67, "asymmetry": 0.04, "isotope": "2H", "quadrupole_coupling_size_MHz": 0.185, "highest_NQR_line_MHz": 0.14}, "H5": {"Vzz_1e21_V_per_m2": 2.63, "asymmetry": 0.09, "isotope": "2H", "quadrupole_coupling_size_MHz": 0.182, "highest_NQR_line_MHz": 0.14}, "H6": {"Vzz_1e21_V_per_m2": 2.62, "asymmetry": 0.08, "isotope": "2H", "quadrupole_coupling_size_MHz": 0.181, "highest_NQR_line_MHz": 0.139}, "H7": {"Vzz_1e21_V_per_m2": 2.57, "asymmetry": 0.08, "isotope": "2H", "quadrupole_coupling_size_MHz": 0.178, "highest_NQR_line_MHz": 0.137}, "H8": {"Vzz_1e21_V_per_m2": 2.71, "asymmetry": 0.08, "isotope": "2H", "quadrupole_coupling_size_MHz": 0.188, "highest_NQR_line_MHz": 0.144}, "H9": {"Vzz_1e21_V_per_m2": 2.54, "asymmetry": 0.04, "isotope": "2H", "quadrupole_coupling_size_MHz": 0.176, "highest_NQR_line_MHz": 0.134}, "H10": {"Vzz_1e21_V_per_m2": 2.57, "asymmetry": 0.07, "isotope": "2H", "quadrupole_coupling_size_MHz": 0.178, "highest_NQR_line_MHz": 0.136}, "H11": {"Vzz_1e21_V_per_m2": 2.7, "asymmetry": 0.07, "isotope": "2H", "quadrupole_coupling_size_MHz": 0.187, "highest_NQR_line_MHz": 0.143}, "H12": {"Vzz_1e21_V_per_m2": 2.64, "asymmetry": 0.08, "isotope": "2H", "quadrupole_coupling_size_MHz": 0.183, "highest_NQR_line_MHz": 0.141}, "H13": {"Vzz_1e21_V_per_m2": 3.34, "asymmetry": 0.16, "isotope": "2H", "quadrupole_coupling_size_MHz": 0.231, "highest_NQR_line_MHz": 0.183}, "H14": {"Vzz_1e21_V_per_m2": 2.68, "asymmetry": 0.08, "isotope": "2H", "quadrupole_coupling_size_MHz": 0.185, "highest_NQR_line_MHz": 0.143}, "H15": {"Vzz_1e21_V_per_m2": 2.58, "asymmetry": 0.06, "isotope": "2H", "quadrupole_coupling_size_MHz": 0.178, "highest_NQR_line_MHz": 0.137}, "H16": {"Vzz_1e21_V_per_m2": 2.65, "asymmetry": 0.05, "isotope": "2H", "quadrupole_coupling_size_MHz": 0.183, "highest_NQR_line_MHz": 0.14}, "O1": {"Vzz_1e21_V_per_m2": 12.1, "asymmetry": 0.14, "isotope": "17O", "quadrupole_coupling_size_MHz": 7.52, "highest_NQR_line_MHz": 2.25}, "O2": {"Vzz_1e21_V_per_m2": 12.4, "asymmetry": 0.18, "isotope": "17O", "quadrupole_coupling_size_MHz": 7.69, "highest_NQR_line_MHz": 2.29}, "O3": {"Vzz_1e21_V_per_m2": 12.2, "asymmetry": 0.14, "isotope": "17O", "quadrupole_coupling_size_MHz": 7.58, "highest_NQR_line_MHz": 2.26}, "O4": {"Vzz_1e21_V_per_m2": -16.3, "asymmetry": 0.97, "isotope": "17O", "quadrupole_coupling_size_MHz": 10.1, "highest_NQR_line_MHz": 2.69}, "N1": {"Vzz_1e21_V_per_m2": -2.58, "asymmetry": 0.16, "Vzz_axis": "towards a neighbouring H", "isotope": "14N", "quadrupole_coupling_size_MHz": 1.28, "highest_NQR_line_MHz": 1.01}, "N2": {"Vzz_1e21_V_per_m2": -12.0, "asymmetry": 0.07, "Vzz_axis": "at 79° to its shortest bond (to C)", "isotope": "14N", "quadrupole_coupling_size_MHz": 5.95, "highest_NQR_line_MHz": 4.58}, "S": {"Vzz_1e21_V_per_m2": -2.93, "asymmetry": 0.38, "isotope": "33S", "quadrupole_coupling_size_MHz": 4.92, "highest_NQR_line_MHz": 2.52}}}, "structure": {"cell": {"a": 5.627, "b": 8.385, "c": 10.847, "alpha": 75.58, "beta": 75.47, "gamma": 79.81}, "sites": [["C", "2i", 0.0398, 0.1166, 0.268], ["C", "2i", 0.0495, 0.1359, 0.1247], ["C", "2i", 0.0773, 0.262, 0.4354], ["C", "2i", 0.1836, 0.7047, 0.4881], ["C", "2i", 0.3346, 0.3199, 0.2115], ["C", "2i", 0.3393, 0.3358, 0.0688], ["C", "2i", 0.352, 0.1619, 0.9164], ["H", "2i", 0.0278, 0.0158, 0.1097], ["H", "2i", 0.0449, 0.629, 0.7354], ["H", "2i", 0.105, 0.7735, 0.904], ["H", "2i", 0.1403, 0.9116, 0.6725], ["H", "2i", 0.1818, 0.02, 0.3011], ["H", "2i", 0.1656, 0.1388, 0.4731], ["H", "2i", 0.1692, 0.7055, 0.3888], ["H", "2i", 0.187, 0.3539, 0.441], ["H", "2i", 0.2067, 0.4427, 0.0375], ["H", "2i", 0.2667, 0.5808, 0.5304], ["H", "2i", 0.3328, 0.0355, 0.9139], ["H", "2i", 0.3627, 0.4368, 0.2291], ["H", "2i", 0.4837, 0.8111, 0.4261], ["H", "2i", 0.4744, 0.2218, 0.2453], ["H", "2i", 0.4559, 0.8157, 0.1269], ["H", "2i", 0.4763, 0.6399, 0.9882], ["O", "2i", 0.087, 0.7085, 0.1391], ["O", "2i", 0.2526, 0.4622, 0.7764], ["O", "2i", 0.2516, 0.2221, 0.6858], ["O", "2i", 0.3267, 0.8279, 0.4883], ["N", "2i", 0.0894, 0.2743, 0.2935], ["N", "2i", 0.2881, 0.1822, 0.0481], ["S", "2i", 0.1763, 0.2952, 0.8018]], "relaxed_in": "r²SCAN+rVV10", "starting_structure": "a measured one from the Crystallography Open Database"}, "ground_state": {"method": "r²SCAN+rVV10", "program": "dft", "energy_above_hull_meV_per_atom": 174, "magnetic_order": "none"}, "notes_on_the_results": {"notes": ["By Löwdin's projections, N1's p orbital along the axis of Vzz holds 1.37 electrons, and the two across it 1.23 each on average; N2's p orbital along the axis of Vzz holds 1.71 electrons, and the two across it 1.13 each on average. These counts move charge from anions to cations, so they compare only between sites with like neighbours, and to about 0.03 electron. In our tests such counts followed large changes of a gradient, but not always those of about 10%.", "Where the asymmetry is near 1, Vzz's sign and axis say little."]}, "run_times": {"this_property": ["r²SCAN+rVV10 single point with electric field gradients (60 atoms, 84 k-points): 24 s on 16 vCPUs (Intel Xeon).", "r²SCAN+rVV10 single point (60 atoms, 84 k-points): 33 s on 16 vCPUs (Intel Xeon).", "Together these used 15 vCPU-minutes."]}}